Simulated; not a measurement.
{"formula": "FePt", "space_group": "P4/mmm", "property": "sound speeds, the Debye temperature, and rough estimates of the thermal conductivity", "method": {"name": "Christoffel's equation for sound, starting from the crystal as relaxed in rev-vdW-DF2", "program": "VASP 6.6.1", "run_in": "rev-vdW-DF2", "by_quantity": ["Debye temperature, longitudinal speed of sound, transverse speed of sound: rev-vdW-DF2, from the elastic constants"], "in_general": "The elastic constants, from strained cells in the ground state's own method, give the speeds and the Debye temperature. Cahill's model gives the conductivity of a glass, and Slack's formula a rough one for the crystal, with no scattering calculated and the anharmonicity guessed from Poisson's ratio. In our test on 51 measured crystals, with r²SCAN's elastic constants, Slack's was typically off by a factor of 2.6, either way. The ground state's own program gives the stresses. Our own scripts fit the elastic constants to them, and apply the published formulas."}, "structure": {"cell": {"a": 2.738, "c": 3.652}, "sites": [["Fe", "1a", 0, 0, 0], ["Pt", "1d", 0.5, 0.5, 0.5]], "relaxed_in": "rev-vdW-DF2", "starting_structure": "a measured one from the Crystallography Open Database"}, "values": {"longitudinal_sound_speed_of_a_polycrystal_in_km/s": 4.8, "shear_sound_speed_of_a_polycrystal_in_km/s": 2.61, "Debye_mean_of_the_sound_speeds_in_km/s": 2.89, "highest_sound_speed_in_any_direction_in_km/s": 5.07, "lowest_sound_speed_in_any_direction_in_km/s": 2.09, "acoustic_impedance_of_a_polycrystal_in_MRayl": 73.1, "Debye_temperature_from_the_elastic_constants_in_K": 360, "least_lattice_thermal_conductivity_at_300_K_by_Cahill's_model_in_W/(m_K)": 0.88, "lattice_thermal_conductivity_at_300_K_by_Slack's_formula_in_W/(m_K)": null}, "notes_on_the_results": {"notes": ["Sound, from the elastic constants by VASP's rev-vdW-DF2: in a polycrystal 4.80 km/s lengthwise and 2.61 in shear, from a bulk modulus of 213 GPa, a shear modulus of 104 GPa and a density of 15.22 g/cm³. Its acoustic impedance is 73.1 MRayl.", "The three waves' speeds in km/s are 5.00, 2.91 and 2.09 along a; 4.54, 2.91 and 2.91 along c. Over all directions they range from 2.09 to 5.07.", "Debye temperature: 360 K, from a mean speed of 2.89 km/s, which is over the single crystal's directions and weights the slowest waves most.", "Cahill's model gives 0.88 W/(m K) at 300 K for the conductivity that its lattice would have as a glass, which is roughly the least that it could have.", "In rev-vdW-DF2 it is a metal, whose electrons carry and scatter heat, so Slack's estimate is left out."]}, "run_times": {"this_calculation": ["The learned potential PET-OMat, finite-difference Hessian to precondition DFT's relaxation, 5 runs (4 atoms): 1 s each on 4 vCPUs (AMD EPYC), summing to 5 s.", "VASP, rev-vdW-DF2 relaxation in a fixed cell for the elastic constants, 5 runs (4 atoms, 7,290 k-points, spin-polarised, 1 step): 7.9 to 77 min each on 16 vCPUs (AMD EPYC), summing to 3.2 h.", "Together these used 51 vCPU-hours."]}}